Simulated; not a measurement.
{"formula": "Ni3PtGa2", "space_group": "Cmmm", "property": "relaxed structure and formation energy", "method": {"name": "r²SCAN", "program": "dft", "known_error": "On alloys and other crystals with few anions or none in our tests, it missed measured formation enthalpies by 0.05 eV per atom and volumes by 1.5% on average. Its competing phases and elements may have used any of our builds. Put on one zero, their energies agreed within 0.13 meV per atom in nine of ten, but about one magnetic run in fifty ended in another state."}, "notes": ["A learned potential took the relaxation's first steps, and DFT finished it. No distortion of lower symmetry was looked for, except any that an order of spins or orbitals brings, so the crystal may be unstable against one.", "The values with spin–orbit coupling rest on a further run, with no atom moved. All the others leave it out.", "The hull is built from a list of measured and predicted phases of these elements, in the same method. Most of those were relaxed by a learned potential and then loosely by DFT, which in a few left the potential's cell as it was.", "In our tests the cohesive energies of 22 transition metals missed by 0.4 eV per atom on average, and a compound carries its elements' errors in proportion.", "The states at the Fermi level are averaged over about 0.1 eV.", "A label such as Ni1 counts that element's sites, in the structure's order.", "The formation energy is relative to ferromagnetic fcc Ni, fcc Pt and α-Ga.", "Our list of phases has no other structure of this formula, so none was compared."], "values": {"formation_energy_eV_per_atom": -0.361, "energy_above_hull_meV_per_atom": 60, "cohesive_energy_eV_per_atom": 4.58, "band_gap_eV": 0.0, "states_at_fermi_level_per_eV_per_atom": 0.44, "unenhanced_sommerfeld_coefficient_mJ_per_K2_per_mol_of_atoms": 1.05, "density_g_per_cm3": 11.46, "volume_Å3_per_atom": 12.33, "magnetic_order": "none", "formation_energy_with_spin_orbit_eV_per_atom": -0.356, "band_gap_with_spin_orbit_eV": 0.0, "states_at_fermi_level_with_spin_orbit_per_eV_per_atom": 0.46, "dimensions_of_bonding": 3, "is_polar": false, "nearest_neighbours_Å": {"Ni–Ga": 2.52, "Ni–Ni": 2.53, "Ni–Pt": 2.58}, "neighbours": {"Ni1": "4 Ga at 2.52 Å, 4 Pt at 2.58 Å and 4 Ni at 2.70 Å [cuboctahedron]", "Ni2": "4 Ni (2 at 2.53 and 2 at 2.70 Å), 6 Ga (2 at 2.55 and 4 at 2.58 Å) and 2 Pt at 2.63 Å [cuboctahedron]", "Pt": "8 Ni (4 at 2.58 and 4 at 2.63 Å) and 4 Ga at 2.60 Å [cuboctahedron]", "Ga": "8 Ni (2 at 2.52, 2 at 2.55 and 4 at 2.58 Å), 2 Pt at 2.60 Å and 2 Ga at 2.73 Å [cuboctahedron]"}, "shortest_distances_of_other_pairs_Å": {"Pt–Pt": 3.53}, "lowest_mixture_of_other_formulas": [{"formula": "Ni3Ga", "space_group": "Pm-3m", "share_of_atoms": 0.667, "formation_energy_eV_per_atom": -0.278, "structure_is_from": "the Materials Project"}, {"formula": "PtGa", "space_group": "P6_3/mmc", "share_of_atoms": 0.333, "formation_energy_eV_per_atom": -0.708, "structure_is_from": "Alexandria"}], "energy_above_that_mixture_meV_per_atom": 60}, "structure": {"cell": {"a": 3.75, "b": 11.175, "c": 3.532}, "sites": [["Ni", "2a", 0, 0, 0], ["Ni", "4i", 0, 0.326, 0], ["Pt", "2c", 0.5, 0, 0.5], ["Ga", "4j", 0, 0.161, 0.5]], "relaxed_in": "r²SCAN", "before_relaxation": {"source": "a calculated one from the Alexandria database", "space_group": "Cmmm", "cell": {"a": 3.806, "b": 11.296, "c": 3.57}, "sites": [["Ni", "2a", 0, 0, 0], ["Ni", "4i", 0, 0.3259, 0], ["Pt", "2c", 0.5, 0, 0.5], ["Ga", "4j", 0, 0.1604, 0.5]]}}, "notes_on_the_results": {"notes": ["No lower state came from starting with parallel or opposed spins."]}, "run_times": {"relaxation_and_ground_state": ["The learned potential PET-OMat, first guess at the structure, which DFT may not use (6 atoms): 10 s on 4 vCPUs (AMD EPYC).", "r²SCAN single point, 14 runs: from 5 s (6 atoms, 400 k-points, light settings) to 24 s (12 atoms, 288 k-points, spin-polarised, light settings) on 4 vCPUs (AMD EPYC), summing to 3.3 min.", "r²SCAN relaxation (6 atoms, 480 k-points, 6 steps): 18 s on 4 vCPUs (AMD EPYC).", "r²SCAN single point with band energies (6 atoms, 576 k-points, bands at 485 k-points): 9 s on 16 vCPUs (AMD EPYC).", "r²SCAN single point with density of states (6 atoms, 256 k-points, 2,048-point k-mesh for the density of states): 10 s on 4 vCPUs (AMD EPYC).", "r²SCAN+SOC single point with density of states (6 atoms, 256 k-points, 2,048-point k-mesh for the density of states): 16 s on 16 vCPUs (AMD EPYC).", "Together these used 22 vCPU-minutes."]}}